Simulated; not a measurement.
{"formula": "YIrBN", "space_group": "P4/nmm", "property": "Bader charges", "method": {"name": "r²SCAN, with Bader's analysis of the density", "program": "our DFT code", "known_error": "In our tests on over 100 crystals, our DFT code's and VASP's mean charges of an element differed by 0.01 e in the median, and by about 0.3 e at most, in perchlorates, where our DFT code's match a calculation with all the electrons."}, "notes": ["A Bader charge is not an oxidation state: in a salt it's usually smaller, and in an alloy it also counts how the atoms share the space.", "Our own script averages the atoms' charges, and gives any maximum of the density on a bond between two like atoms of a non-metal or metalloid to those atoms.", "Electrons between the atoms, as in an electride, count as an atom's unless the density has a maximum there.", "The values leave out spin–orbit coupling."], "values": {"mean_charges_e": {"Y": 1.98, "Ir": -0.74, "B": 0.86, "N": -2.09}, "mean_basin_volumes_Å3": {"Y": 13.5, "Ir": 17.5, "B": 4.9, "N": 15.8}}, "structure": {"origin_choice": 2, "cell": {"a": 3.729, "c": 7.439}, "sites": [["Y", "2c", 0.25, 0.25, 0.3377], ["Ir", "2a", 0.75, 0.25, 0], ["B", "2c", 0.25, 0.25, 0.8444], ["N", "2c", 0.25, 0.25, 0.6433]], "relaxed_in": "r²SCAN", "starting_structure": "a calculated one from the Open Quantum Materials Database"}, "ground_state": {"method": "r²SCAN", "program": "our DFT code", "energy_above_hull_meV_per_atom": 0, "magnetic_order": "none"}, "run_times": {"this_property": ["Our DFT code, r²SCAN single point with Bader charges (8 atoms, 968 k-points): 20 s on 4 vCPUs (AMD EPYC)."]}}